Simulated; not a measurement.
{"formula": "C13H12ClN3O3S", "space_group": "P-1", "property": "orbital make-up of the electronic states", "method": {"name": "r²SCAN+rVV10, with Löwdin's projections of the states", "program": "our DFT code", "known_error": "In our tests on 61 crystals, our DFT code and VASP agreed within 0.05 eV on a centre and 1 point on a share nine times in ten, but another choice of orbitals often changes a share by 10 to 60% of itself, and typically moves a centre by 0.1 eV, or by 0.3 for an early metal's d and 0.7 for a metal's p."}, "notes": ["Our DFT code projects the states on free atoms' orbitals, made orthogonal by Löwdin's method, and our own script averages over energy, so counts and shares are approximate.", "A shell's centre is the mean energy of the middle 80% of its filled states, over all its element's atoms, and its marks are the means around their 10% and 90% points. Its count includes its share of the bonds, so a formally empty shell has one too.", "Energies are from the valence-band top, and states are counted down to −12 eV. A shell may have gaps between its marks, so its centre is a mean and needn't be a level. Weight in a distant band can pull a mark far out, and the centre too.", "The shares of the highest filled and the lowest empty state are means over any states that are degenerate with them. Those within 0.3 eV can differ, since a flatter band nearby can outweigh that state.", "The rest of the states lies in shells that aren't named, such as most elements' outer s, or in no orbital, as between the atoms.", "The remaining notes are on the crystal's structure and ground state.", "In a crystal of molecules, the gap in r²SCAN+rVV10 was typically 35 to 45% narrower than by G₀W₀ in our tests."], "caution": "Some of these results are doubtful; see the notes after them.", "values": {"filled_shells": {"C 2p": {"electrons_per_atom": 2.7, "centre_eV": -4.99, "lower_mark_eV": -9.6, "upper_mark_eV": -1.1}, "H 1s": {"electrons_per_atom": 0.6, "centre_eV": -5.9, "lower_mark_eV": -9.8, "upper_mark_eV": -3.3}, "O 2p": {"electrons_per_atom": 4.7, "centre_eV": -3.6, "lower_mark_eV": -7.1, "upper_mark_eV": -1.0}, "N 2p": {"electrons_per_atom": 3.7, "centre_eV": -4.98, "lower_mark_eV": -10.0, "upper_mark_eV": -0.8}, "S 3p": {"electrons_per_atom": 1.5, "centre_eV": -7.58, "lower_mark_eV": -10.5, "upper_mark_eV": -4.3}, "Cl 3p": {"electrons_per_atom": 5.1, "centre_eV": -3.28, "lower_mark_eV": -6.6, "upper_mark_eV": -1.3}}, "shares_within_0.3_eV_of_the_valence_band_top_percent": {"C 2p": 55, "N 2p": 29, "O 2p": 10, "Cl 3p": 4, "the rest": 2}, "shares_within_0.3_eV_of_the_conduction_band_bottom_percent": {"C 2p": 70, "N 2p": 13, "O 2p": 5, "S 3p": 4, "H 1s": 1, "the rest": 8}, "shares_of_the_highest_filled_state_percent": {"C 2p": 57, "N 2p": 27, "Cl 3p": 7, "O 2p": 7, "the rest": 2}, "shares_of_the_lowest_empty_state_percent": {"C 2p": 71, "N 2p": 13, "O 2p": 3, "S 3p": 3, "H 1s": 1, "the rest": 9}}, "structure": {"cell": {"a": 7.79, "b": 9.253, "c": 9.997, "alpha": 90.12, "beta": 108.35, "gamma": 103.96}, "sites": [["C", "2i", 0.0074, 0.2937, 0.4162], ["C", "2i", 0.0316, 0.6549, 0.7197], ["C", "2i", 0.1081, 0.6959, 0.5034], ["C", "2i", 0.1867, 0.6004, 0.7764], ["C", "2i", 0.1894, 0.8967, 0.1136], ["C", "2i", 0.2046, 0.1494, 0.5743], ["C", "2i", 0.2139, 0.9492, 0.9891], ["C", "2i", 0.2245, 0.9972, 0.2278], ["C", "2i", 0.263, 0.6398, 0.5598], ["C", "2i", 0.2729, 0.1014, 0.9836], ["C", "2i", 0.303, 0.5939, 0.6962], ["C", "2i", 0.3053, 0.1947, 0.1037], ["C", "2i", 0.3871, 0.1079, 0.6012], ["H", "2i", 0.0616, 0.3415, 0.2203], ["H", "2i", 0.074, 0.729, 0.3968], ["H", "2i", 0.1868, 0.8735, 0.8979], ["H", "2i", 0.2011, 0.9582, 0.3244], ["H", "2i", 0.2175, 0.5638, 0.8825], ["H", "2i", 0.2441, 0.2484, 0.4003], ["H", "2i", 0.2885, 0.1468, 0.8871], ["H", "2i", 0.3502, 0.6278, 0.497], ["H", "2i", 0.3687, -0.0081, 0.627], ["H", "2i", 0.3849, 0.3767, 0.0032], ["H", "2i", 0.4418, 0.1245, 0.513], ["H", "2i", 0.4888, 0.1789, 0.6934], ["O", "2i", 0.1049, 0.1088, 0.6474], ["O", "2i", 0.4077, 0.4782, 0.3325], ["O", "2i", 0.4534, 0.396, 0.842], ["N", "2i", 0.1645, 0.2385, 0.4652], ["N", "2i", 0.2828, 0.1448, 0.2235], ["N", "2i", 0.3588, 0.3491, 0.0953], ["S", "2i", 0.4984, 0.4715, 0.2292], ["Cl", "2i", 0.1146, 0.7067, 0.1275]], "relaxed_in": "r²SCAN+rVV10", "starting_structure": "a measured one from the Crystallography Open Database"}, "ground_state": {"method": "r²SCAN+rVV10", "program": "our DFT code", "energy_above_hull_meV_per_atom": 262, "magnetic_order": "none"}, "notes_on_the_results": {"notes": ["What a shell has below the lowest energy that is counted, as in the 2s bands of N, O and F, is left out, so its count can be short. That limit may run through a band here, so the marks and centres of S 3p may depend on it."]}, "run_times": {"this_property": ["Our DFT code, r²SCAN+rVV10 single point with density of states (66 atoms, 36 k-points, 336-point k-mesh for the density of states): 6.4 min on 16 vCPUs (Intel Xeon)."]}}